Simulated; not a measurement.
{"formula": "W3Rh5", "space_group": "Amm2", "property": "orbital make-up of the electronic states", "method": {"name": "r²SCAN, with Löwdin's projections of the states", "program": "our DFT code", "known_error": "In our tests on 61 crystals, our DFT code and VASP agreed within 0.05 eV on a centre and 1 point on a share nine times in ten, but another choice of orbitals often changes a share by 10 to 60% of itself, and typically moves a centre by 0.1 eV, or by 0.3 for an early metal's d and 0.7 for a metal's p."}, "notes": ["Our DFT code projects the states on free atoms' orbitals, made orthogonal by Löwdin's method, and our own script averages over energy, so counts and shares are approximate.", "A shell's centre is the mean energy of the middle 80% of its filled states, over all its element's atoms, and its marks are the means around their 10% and 90% points. Its count includes its share of the bonds, so a formally empty shell has one too.", "Energies are from the Fermi level, and states are counted down to −12 eV, or −17 for W 5d. A shell may have gaps between its marks, so its centre is a mean and needn't be a level. Weight in a distant band can pull a mark far out, and the centre too.", "Densities of states are of both spins, and are converged to about 5%, except beside narrow peaks and in dips. Those at the Fermi level are averaged over about 0.1 eV, so beside a steep edge they take in its tail.", "The rest of the states lies in shells that aren't named, such as most elements' outer s, or in no orbital, as between the atoms. Most metals' empty p shells aren't projected on, so their neighbours' counts and shares take in part of that weight.", "These states are calculated without spin–orbit coupling, which would split W 5d."], "structure": {"cell": {"a": 4.389, "b": 5.467, "c": 9.567}, "sites": [["W", "2a", 0, 0, 0], ["W", "2a", 0, 0, 0.493], ["W", "2b", 0.5, 0, 0.6669], ["Rh", "2b", 0.5, 0, 0.1632], ["Rh", "4d", 0, 0.2488, 0.2436], ["Rh", "4e", 0.5, 0.2479, 0.9132]], "relaxed_in": "r²SCAN", "starting_structure": "a calculated one, made by putting other elements into a structure from the Materials Project or the Crystallography Open Database and relaxing it with the learned potential PET-OMat"}, "values": {"filled_shells": {"W 5d": {"electrons_per_atom": 4.8, "centre_eV": -3.05, "lower_mark_eV": -5.8, "upper_mark_eV": -0.6}, "Rh 4d": {"electrons_per_atom": 8.2, "centre_eV": -3.4, "lower_mark_eV": -5.7, "upper_mark_eV": -1.2}}, "states_at_the_fermi_level_per_eV_per_atom": 0.8, "mean_states_per_eV_per_atom_in_ranges_from_the_fermi_level": {"−1.5 to 0 eV": 0.89, "−0.3 to 0 eV": 0.69, "0 to 0.3 eV": 0.8, "0 to 1.5 eV": 0.78}, "shares_at_the_fermi_level_percent": {"Rh 4d": 54, "W 5d": 37, "the rest": 9}, "states_at_the_fermi_level_per_eV_per_atom_of_its_element": {"W 5d": 0.78, "Rh 4d": 0.69}}, "ground_state": {"method": "r²SCAN", "program": "our DFT code", "energy_above_hull_meV_per_atom": 55, "magnetic_order": "none"}, "notes_on_the_results": {"notes": ["Within 1.5 eV of the Fermi level the density of states, per eV and atom and averaged over about 0.1 eV, is highest (1.20) at −1.35 eV. Within 1.5 eV of the Fermi level it is lowest (0.58) at +0.35 eV."]}, "run_times": {"this_property": ["Our DFT code, r²SCAN single point with density of states (8 atoms, 8×8×8 k-mesh, 2,940-point k-mesh for the density of states): 49 s on 16 vCPUs (AMD EPYC)."]}}